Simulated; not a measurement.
{"formula": "Ba2HfSe2S2", "space_group": "I4/mmm", "property": "point defect", "of": {"defect": "N on Se's site"}, "method": {"name": "HSE06 supercell at one k-point, with the atoms held where r²SCAN+rVV10 left them after a search in PBEsol, and corrected for its size", "program": "VASP 6.6.1, with our DFT code for the band gap and the permittivities, and pydefect 0.10.1 for the correction", "known_error": "Only two deep acceptors' levels were checked, which were 0.06 and 0.13 eV deeper than measured; it binds localised holes less deeply than our study in r²SCAN, by up to 2 eV in the widest gaps."}, "notes": ["Charges from +1 to −1 were calculated, in a supercell of 56 atoms whose images lie 9.9 Å apart. There, at one mean-value k-point, away from Γ, VASP relaxed twelve defect structures with PBEsol, and then, with r²SCAN+rVV10, the best at each charge that the defect held. A relaxation stops, often at its first step in the second functional, once it is predicted to gain under 4 meV more in the first or 8 meV in the second, and that gain is counted. One that runs out of steps may have up to 50 meV left. The size correction (after Kumagai and Oba) uses a static permittivity of 17 to 30 by axis.", "Only the nearest neighbours are listed, so longer bonds may be left out.", "The remaining notes are on the crystal's structure and ground state.", "With spin–orbit coupling a gap in r²SCAN+rVV10 is usually too narrow, so it needn't be nearer the real one than the gap without."], "caution": "The crystal's structure or ground state is in some doubt; see the notes after the results.", "values": {"host_band_gap_eV": 1.41, "stable_charges": [0, -1], "further_charges_may_be_stable": true, "transition_levels": [{"charges": "0/-1", "above_valence_band_eV": 0.32, "below_conduction_band_eV": 1.09}]}, "structure": {"cell": {"a": 4.939, "c": 16.352}, "sites": [["Ba", "4e", 0, 0, 0.3611], ["Hf", "2a", 0, 0, 0], ["Se", "4e", 0, 0, 0.1644], ["S", "4c", 0, 0.5, 0]], "relaxed_in": "r²SCAN+rVV10", "starting_structure": "a calculated one from the Alexandria database"}, "ground_state": {"method": "r²SCAN+rVV10", "program": "our DFT code", "energy_above_hull_meV_per_atom": 0, "magnetic_order": "none"}, "notes_on_the_results": {"notes": ["VASP then ran HSE06 on three of the defect's structures and on the perfect cell, with the atoms held. Those are the states that were stable in r²SCAN or might become so, and the hybrid hasn't tested any other charge. The valence-band top is the perfect cell's highest level, moved by r²SCAN's step from its k-point to the true top, and the gap of 1.4 eV is HSE06's by our DFT code. These values leave out spin–orbit coupling, which narrows the ground state's gap by 0.11 eV.", "As the Fermi level rises through the gap, the defect's charge goes from 0 to −1. (0/−1) lies 0.32 eV above the valence-band top and 1.09 eV below the conduction-band bottom. No positive state was found to be stable in the gap (but no starting structure put a second hole into the first one's distortion).", "Counting from the valence-band top, the study from r²SCAN+rVV10's energies, in the same gap, has (0/−1) at 0.56 eV. That study's energy at a charge of 0 isn't plain r²SCAN's, whose self-interaction tends to spread a carrier. The trapped hole's energy is taken from its orbital, as calculated in the same structure without that carrier.", "At a charge of −1, it has 1 Hf at 1.90 Å and 3 Ba at 2.76 to 3.24 Å, where Se had 1 Hf at 2.69 Å and 5 Ba at 3.22 to 3.52 Å (of which 2 Ba are now 3.88 to 3.92 Å away), and lies 0.4 Å off the site, and one Hf atom has moved 0.7 Å towards the defect's site. At a charge of 0, with one unpaired electron and 60% of the atoms' spin on one Se, it has 1 Hf at 1.88 Å and 3 Ba at 2.83 to 3.24 Å, where Se had 1 Hf at 2.69 Å and 5 Ba at 3.22 to 3.52 Å (of which 2 Ba are now 3.86 Å away), and lies 0.3 Å off the site, and one Hf atom has moved 0.7 Å towards the defect's site.", "With self-interaction taken out, the study in r²SCAN traps a hole 0.56 eV from the valence-band top, at a charge of 0. Methods can differ by half an eV or more on such a carrier, even on one structure.", "The remaining notes are on the crystal's structure and ground state.", "At its size, the gap in r²SCAN+rVV10 is typically 20 to 40% too narrow, by our tests, and can be under half the real one."]}, "run_times": {"this_property": ["Our DFT code, r²SCAN single point, 2 runs (7 atoms): 9 s (75 k-points) and 11 s (243 k-points) on 4 vCPUs (AMD EPYC).", "Our DFT code, r²SCAN single point with band energies, 2 runs (7 atoms, 147 k-points): 10 s (bands at 7 k-points) and 16 s (bands at 65 k-points) on 4 vCPUs (AMD EPYC).", "Our DFT code, HSE06 single point with band energies (7 atoms, 72 k-points, bands at 1 k-point): 33 s on 16 vCPUs (AMD EPYC).", "Our DFT code, r²SCAN single point with band energies (7 atoms, 147 k-points, bands at 4 k-points): 15 s on 4 vCPUs (Intel Xeon).", "Our DFT code, r²SCAN DFPT Γ-point phonons, permittivity and Born charges with their ground state (7 atoms, 147 k-points, further k-points of its own for the field's response): 24 s on 16 vCPUs (AMD EPYC).", "pydefect, finite-size charge corrections, 25 runs: 2 to 4 s each on 4 vCPUs, summing to 65 s.", "Its runs, timed or not, include those on the perfect crystal, and the semilocal search for the defect's structures."]}}